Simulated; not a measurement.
{"formula": "Zr4Cr4Si7", "space_group": "I4/mmm", "property": "orbital make-up of the electronic states", "method": {"name": "r²SCAN, with Löwdin's projections of the states", "program": "our DFT code", "known_error": "In our tests on 61 crystals, our DFT code and VASP agreed within 0.05 eV on a centre and 1 point on a share nine times in ten, but another choice of orbitals often changes a share by 10 to 60% of itself, and typically moves a centre by 0.1 eV, or by 0.3 for an early metal's d and 0.7 for a metal's p."}, "notes": ["Our DFT code projects the states on free atoms' orbitals, made orthogonal by Löwdin's method, and our own script averages over energy, so counts and shares are approximate.", "A shell's centre is the mean energy of the middle 80% of its filled states, over all its element's atoms, and its marks are the means around their 10% and 90% points. Its count includes its share of the bonds, so a formally empty shell has one too.", "Energies are from the Fermi level, and states are counted down to −17 eV. A shell may have gaps between its marks, so its centre is a mean and needn't be a level. Weight in a distant band can pull a mark far out, and the centre too.", "Densities of states are of both spins, and are converged to about 5%, except beside narrow peaks and in dips. Those at the Fermi level are averaged over about 0.1 eV, so beside a steep edge they take in its tail.", "The rest of the states lies in shells that aren't named, such as most elements' outer s, or in no orbital, as between the atoms. Most metals' empty p shells aren't projected on, so their neighbours' counts and shares take in part of that weight.", "The remaining notes are on the crystal's structure and ground state.", "r²SCAN puts the magnetic metals Cr, Fe and Co too low in energy beside many of their compounds, so one that has been made can seem unstable, most of all where that element is among its competing phases.", "r²SCAN can give a metal moments that are too large, or that the real one lacks, and can choose the wrong order."], "structure": {"cell": {"a": 13.378, "c": 5.129}, "sites": [["Zr", "8h", 0.3636, 0.3636, 0], ["Zr", "8i", 0.1944, 0, 0], ["Cr", "16k", 0.1479, 0.6479, 0.25], ["Si", "4e", 0, 0, 0.2494], ["Si", "8h", 0.2056, 0.2056, 0], ["Si", "8i", 0.4113, 0, 0], ["Si", "8j", 0.2115, 0.5, 0]], "relaxed_in": "r²SCAN", "starting_structure": "a calculated one from the Materials Cloud three-dimensional crystals database, as copied in the data set Massive Atomic Diversity"}, "values": {"filled_shells": {"Zr 4d": {"electrons_per_atom": 3.2, "centre_eV": -2.52, "lower_mark_eV": -6.5, "upper_mark_eV": -0.6}, "Cr 3d": {"electrons_per_atom": 5.2, "centre_eV": -2.44, "lower_mark_eV": -5.1, "upper_mark_eV": -0.8}, "Si 3p": {"electrons_per_atom": 2.9, "centre_eV": -3.56, "lower_mark_eV": -7.1, "upper_mark_eV": -1.4}}, "states_at_the_fermi_level_per_eV_per_atom": 0.51, "mean_states_per_eV_per_atom_in_ranges_from_the_fermi_level": {"−1.5 to 0 eV": 0.5, "−0.3 to 0 eV": 0.39, "0 to 0.3 eV": 0.56, "0 to 1.5 eV": 0.71}, "shares_at_the_fermi_level_percent": {"Cr 3d": 43, "Zr 4d": 38, "Si 3p": 11, "the rest": 7}, "states_at_the_fermi_level_per_eV_per_atom_of_its_element": {"Zr 4d": 0.72, "Cr 3d": 0.82, "Si 3p": 0.12}}, "ground_state": {"method": "r²SCAN", "program": "our DFT code", "energy_above_hull_meV_per_atom": 26, "magnetic_order": "antiferromagnetic"}, "notes_on_the_results": {"notes": ["Within 1.5 eV of the Fermi level the density of states, per eV and atom and averaged over about 0.1 eV, is highest (1.01) at +0.75 eV. It stays above half of that from −0.03 to +1.38 eV. Within 1.5 eV of the Fermi level it is lowest (0.30) at −0.30 eV."]}, "run_times": {"this_property": ["Our DFT code, r²SCAN single point with density of states (60 atoms, 63 k-points, 325-point k-mesh for the density of states, spin-polarised): 3.3 min on 16 vCPUs (AMD EPYC)."]}}